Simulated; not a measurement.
{"formula": "CoP4O12", "space_group": "P2_1", "property": "effective masses", "method": {"name": "r²SCAN+U without spin–orbit coupling or phonons, as the bare bands' conductivity masses, averaged over each edge's carriers at 300 K", "program": "The DFT code and BoltzTraP2 26.3.1"}, "notes": ["A carrier's mass is the harmonic mean over directions.", "The distance to the next band is the least at one k-point, among the states within 0.1 eV of the edge.", "The moments are held in their order, which a real crystal may have lost at 300 K. Another order, even of nearly the same energy, can halve or double a heavy mass.", "Values are capped at 50 mₑ. A heavier mass is only rough, and the interpolation's noise can make it far too light.", "These masses can depend strongly on the U, and with the same U two codes differed by a quarter in one of our tests. Real carriers in such a crystal may hop as small polarons, which are left out.", "The remaining notes are on the crystal's structure and ground state.", "In our tests on oxides, the gap in r²SCAN with a U missed measured ones by 0.5 eV on average, and was about as often too wide as too narrow.", "r²SCAN+U can choose the wrong magnetic order, or give one to a crystal that really has none."], "caution": "Some of these results are doubtful; see the notes after them.", "structure": {"cell": {"a": 5.217, "b": 13.117, "c": 7.211, "beta": 100.1}, "sites": [["Co", "2a", 0.0058, -0.0011, 0.0108], ["P", "2a", 0.3263, 0.5943, 0.3748], ["P", "2a", 0.3775, 0.931, 0.3934], ["P", "2a", 0.4792, 0.3649, 0.9613], ["P", "2a", 0.4855, 0.1379, 0.9678], ["O", "2a", 0.1193, 0.5269, 0.2672], ["O", "2a", 0.1222, 0.9589, 0.274], ["O", "2a", 0.2008, 0.6925, 0.4242], ["O", "2a", 0.2236, 0.3747, 0.0236], ["O", "2a", 0.2288, 0.1269, 0.0275], ["O", "2a", 0.2888, 0.5763, 0.9339], ["O", "2a", 0.299, 0.9293, 0.9432], ["O", "2a", 0.3899, 0.8681, 0.5648], ["O", "2a", 0.4176, 0.7517, 0.0123], ["O", "2a", 0.4397, 0.3815, 0.7393], ["O", "2a", 0.4506, 0.1171, 0.7444], ["O", "2a", 0.476, 0.5398, 0.5537]], "relaxed_in": "r²SCAN+U (U = 2.3 eV on Co)", "starting_structure": "a calculated one from the Alexandria database"}, "values": {"electron_mass_mₑ": 28, "electron_masses_by_direction_mₑ": {"along b": 9.5, "across that direction": "over 50"}, "electron_density_of_states_mass_mₑ": 15, "effective_density_of_conduction_states_at_300_K_per_cm3": 1.4e+21, "distance_to_the_next_conduction_band_of_its_spin_eV": 0.0, "hole_mass_mₑ": 8.1, "hole_masses_by_direction_mₑ": {"along b": 4.1, "along [101]": 8.1, "at 18° from [10−1]": "over 50"}, "hole_density_of_states_mass_mₑ": 7.0, "effective_density_of_valence_states_at_300_K_per_cm3": 4.6e+20, "distance_to_the_next_valence_band_of_its_spin_eV": 0.0}, "ground_state": {"method": "r²SCAN+U", "program": "dft", "energy_above_hull_meV_per_atom": 88, "magnetic_order": "antiferromagnetic", "kind_of_order_is_decided_in_this_method": false}, "notes_on_the_results": {"notes": ["Electrons: 9.53 mₑ along b and over 560 across that direction, with a harmonic mean of 27.9. Their density-of-states mass, with all bands and valleys, is 14.7 mₑ. At the edge's own wavevector, the next band of its spin lies 0.08 eV higher. Among the states within 0.1 eV of the edge, that vertical distance falls to zero.", "Holes: 4.13 mₑ along b, 8.06 along [101] and 230 at 18° from [10−1], with a harmonic mean of 8.09. Their density-of-states mass, with all bands and valleys, is 6.98 mₑ. At the edge's own wavevector, the next band of its spin lies 0.15 eV lower. Among the states within 0.1 eV of the edge, that vertical distance falls to zero.", "The gap of these bands, 0.65 eV, is well under HSE06's, 1.40, but HSE06 can overstate the gaps of such compounds, so either may be the nearer.", "The magnetic cell is twice as large as the crystal's primitive cell. That folds the bands, so the next band can be the same one, brought from another wavevector.", "A check of the slopes at some points suggests that the interpolation makes the electrons about 10% too heavy.", "A check of the slopes at some points suggests that the interpolation makes the holes about 8% too heavy."], "on_the_method": {"known_error": "We have no test on magnets or on bands as narrow as its electrons' and holes', whose masses depend strongly on the functional and the U, and whose real carriers often hop as small polarons."}}, "run_times": {"this_property": ["r²SCAN+U single point with band energies, 8 runs (68 atoms, 40 k-points, spin-polarised): from 38 s (bands at 1 k-point) to 14 min (bands at 160 k-points) on 16 vCPUs, summing to 41 min.", "BoltzTraP2, band interpolation and Boltzmann transport (68 atoms, 24 bands, 170 irreducible k-points): 4 s on 4 vCPUs (AMD EPYC).", "Together these used 11 vCPU-hours."]}}